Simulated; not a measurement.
{"formula": "Sc3C2Sb", "space_group": "P6_3/mmc", "property": "optical response and colour of a metal", "method": {"name": "r²SCAN", "program": "dft", "known_error": "In our tests on 21 metals, its reflectance near 633 nm missed the measured one by 4 percentage points in the median, but by 19 to 28 in copper, TiN and AuAl₂, and in an earlier test by 38 in VN."}, "notes": ["The spectrum is that of independent particles, without local fields or spin–orbit coupling. The free electrons' damping isn't calculated, but taken as 0.1 eV. The transitions between bands are smeared by 0.1 eV, and their lifetimes, which would smooth peaks and dips, are left out.", "A reflectance is a flat surface's at normal incidence, and the colour is that of its mirror reflection in daylight. They and ε are means over polarisations. The film is free-standing and has that mean ε, and the sunlight is AM1.5G. The sphere is far smaller than the wavelength, and a value for a range is a mean over photon energy. The dip is the lowest clear local minimum from 390 to 750 nm, and its place is only rough.", "These are the figures of the magnetic order that is given, and can change much with that order. The plasma energy and colour can be far off if the moments are false.", "The lowest plasmon is taken as the first energy at which ε₁ rises through zero with an ε₂ under 2, or under 5 if that zero is sharp. The strongest peak of energy loss can lie far higher. Over 8 eV ε₁ often grazes zero, so the plasmon can be many eV wide, and another zero could have counted. Its energy hasn't been tested against measurement."], "caution": "The crystal's structure or ground state is in some doubt; see the notes after the results.", "values": {"unscreened_plasma_energy_of_free_electrons_eV": 4.64, "least_unscreened_plasma_energy_over_polarisations_eV": 0.67, "polarisation_of_plasmon_and_onset": "across c", "lowest_plasmon_eV": 13.21, "interband_onset_eV": null, "reflectance_percent": {"450 nm": 43, "550 nm": 47, "633 nm": 44, "650 nm": 43}, "permittivity_at_633_nm": {"ε1": 6.7, "ε2": 14}, "dip_in_reflectance": {"wavelength_nm": 690, "reflectance_percent": 41}, "interband_ε2": {"0.5 eV": 13, "0.75 eV": 13, "1 eV": 14, "1.25 eV": 9.9, "1.5 eV": 8.2, "2 eV": 14, "3 eV": 9.9, "5 eV": 7.9}, "colour_CIELAB": {"L*": 74, "a*": -4, "b*": 3, "C*": 5}, "sunlight_absorbed_by_an_opaque_piece_percent": 49, "daylight_through_a_10_nm_film_percent": 32, "width_of_hyperbolic_range_eV": 0.64, "absorption_of_a_small_sphere_in_water_um2_per_um3": {"400 to 700 nm": 17, "700 to 1350 nm": 7.1}, "mean_interband_ε2_from_800_to_2500_nm": 12}, "structure": {"cell": {"a": 3.362, "c": 20.321}, "sites": [["Sc", "2a", 0, 0, 0], ["Sc", "4f", "1/3", "2/3", 0.1235], ["C", "4f", "1/3", "2/3", 0.5708], ["Sb", "2b", 0, 0, 0.25]], "relaxed_in": "r²SCAN", "starting_structure": "a calculated one from the Open Quantum Materials Database"}, "ground_state": {"method": "r²SCAN", "program": "dft", "energy_above_hull_meV_per_atom": 64, "magnetic_order": "ferromagnetic", "kind_of_order_is_decided_in_this_method": false}, "notes_on_the_results": {"notes": ["The free electrons' plasma energy is 4.64 eV (5.7 across c and 0.7 along c). The plasmon is given for light polarised across c, where the crystal conducts best. That polarisation's ε₁ first rises through zero at 1.71 eV, but with an ε₂ of 11 that is too damped to count as a plasmon. The lowest zero that is sharp, or has little loss, is the plasmon at 13.21 eV.", "Up to 8 eV, the mean ε₂ of the transitions between bands has local peaks of 14 at 2.4 eV and 6.9 at 7.2 eV. For light polarised across c, the ε₂ of the transitions between bands is already over 1 at 0.3 eV, the lowest energy that is looked at, so no onset is given. A clear window, in which it stays under 1 just above the plasmon, is looked for only where the plasmon lies under 5 eV.", "At 633 nm, depending on the polarisation, it reflects 47% across c and 39% along c, a contrast of 7 points by the unrounded values.", "Between 0.5 and 5 eV, a small sphere of it in water absorbs with its most prominent peak at 1.70 eV, where its cross-section for each volume is 11 μm² per μm³ and ε is −0.28 + 11i for the polarisation that absorbs most. By 5 eV that cross-section has risen further, to 65. The sphere's plasmon needs ε₁ near −3.5 and a small ε₂.", "From 0.3 eV, the lowest energy that is looked at, to 0.94 eV the crystal is hyperbolic: ε₁ is negative for one polarisation and positive for another, and in both larger in size than ε₂. The loss matters least at 0.44 eV, where ε is −149 + 52i across c and 21 + 3.9i along c. Its upper end is set by the negative ε₁, and just beyond it ε is −21 + 21i across c.", "The remaining notes are on the crystal's structure and ground state.", "The magnetic order is undecided, since no order with opposed spins was tried. DFT often gives a metal weak moments that the real one lacks, so this one's may not be real."]}, "run_times": {"this_property": ["r²SCAN single point with independent-particle optics (12 atoms, 675 k-points, 148 bands, k·p interpolation between the k-points, spin-polarised): 87 s on 16 vCPUs (AMD EPYC)."]}}